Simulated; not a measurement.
{"formula": "LiErP4O12", "space_group": "C2/c", "property": "Bader charges", "method": {"name": "r²SCAN, with Bader's analysis of the density", "program": "our DFT code", "known_error": "In our tests on ten compounds of lanthanides with 4f in the core, our DFT code's charge on the lanthanide was 0.03 to 0.08 e higher than VASP's, and no other element's differed by more."}, "notes": ["Sites are numbered by element in the order of the structure's list, and are given only where an element's atoms differ by 0.05 e or more.", "A Bader charge is not an oxidation state: in a salt it's usually smaller, and in an alloy it also counts how the atoms share the space.", "Our own script averages the atoms' charges, and gives any maximum of the density on a bond between two like atoms of a non-metal or metalloid to those atoms.", "The remaining notes are on the crystal's structure and ground state.", "Er is calculated as trivalent, with its 4f electrons held in the core, so their moment and levels are left out. Its PAW file is pslibrary's, regenerated with an added f projector that was set by agreement with VASP.", "The gap in r²SCAN is usually too narrow, but the 4f levels that are left out, above all Pr's and Tb's, can really lie inside a wide gap, and make the real one narrower still."], "caution": "The crystal's structure or ground state is in some doubt; see the notes after the results.", "structure": {"cell": {"a": 16.163, "b": 7.006, "c": 9.51, "beta": 125.93}, "sites": [["Li", "4e", 0, 0.2075, 0.25], ["Er", "4e", 0, 0.7039, 0.25], ["P", "8f", 0.1368, 0.051, 0.6155], ["P", "8f", 0.1453, 0.352, 0.1933], ["O", "8f", 0.0645, 0.0023, 0.4265], ["O", "8f", 0.0687, 0.4198, 0.2215], ["O", "8f", 0.1122, 0.2156, 0.6838], ["O", "8f", 0.1274, 0.3831, 0.0229], ["O", "8f", 0.1554, 0.1274, 0.2341], ["O", "8f", 0.2454, 0.076, 0.6494]], "relaxed_in": "r²SCAN", "starting_structure": "a calculated one from the Materials Project"}, "values": {"mean_charges_e": {"Li": 0.91, "Er": 2.38, "P": 3.89, "O": -1.57}, "charges_of_unlike_sites_e": {"O1": -1.57, "O2": -1.56, "O3": -1.54, "O4": -1.54, "O5": -1.61, "O6": -1.6}, "mean_basin_volumes_Å3": {"Li": 3.1, "Er": 12.4, "P": 2.8, "O": 15.7}}, "ground_state": {"method": "r²SCAN", "program": "our DFT code", "energy_above_hull_meV_per_atom": 0, "magnetic_order_without_4f_moments": "none"}, "notes_on_the_results": {"notes": ["The remaining notes are on the crystal's structure and ground state.", "Learned potentials relaxed some other structures of this formula and put them higher, and DFT didn't calculate them, so one may still be lower."]}, "run_times": {"this_property": ["Our DFT code, r²SCAN single point with Bader charges (36 atoms, 96 k-points): 31 s on 16 vCPUs (AMD EPYC)."]}}